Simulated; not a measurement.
{"formula": "SrMg2Sb2", "space_group": "P-3m1", "property": "phonon spectrum", "method": {"name": "harmonic phonons by finite displacements in r²SCAN+rVV10", "program": "The DFT code for the forces and phonopy 4.13 for the interpolation, with our own scripts for the force constants and sums", "known_error": "In our tests of r²SCAN on insulators without moments, the highest optical frequency at Γ, without any longitudinal shift, was typically 1.3% from the measured one (91 crystals) and the entropy at 298 K 1.2% (62), with nine in ten within about 6 and 4%, but one soft polar mode was 30% too low."}, "notes": ["The force constants are from frozen waves at 8 distinct wavevectors, on a superlattice that is at least 15 Å across.", "The LO–TO splitting is from Born charges and ε∞ found by perturbation theory with r²SCAN.", "The optical frequencies at Γ are without the shift of the longitudinal modes.", "The sums over the modes are given whether or not the crystal survives to each temperature, and leave out anharmonicity and thermal expansion.", "An instability between the calculated wavevectors could be missed, as could a weak one to a uniform strain.", "The Debye temperature is that of a Debye spectrum with the same mean frequency, and can lie far from the usual one, which rests on the sound waves.", "The dispersion's lines are in the reciprocal axes of the conventional cell, and run from Γ up to the wave that doubles the primitive cell. A point with * is interpolated, which is least sure for the lowest branches, and can make a real mode imaginary. At ζ = 0 the longitudinal modes have their shift for that direction.", "The values leave out spin–orbit coupling.", "The remaining notes are on the crystal's structure and ground state.", "The gap in r²SCAN+rVV10 is typically 20 to 30% too narrow, by our tests.", "With spin–orbit coupling a gap in r²SCAN+rVV10 is usually too narrow, so it needn't be nearer the real one than the gap without."], "values": {"has_imaginary_modes": false, "highest_frequency_cm-1": 281, "optical_frequencies_at_gamma_cm-1": [78, 78, 106, 106, 124, 127, 220, 222, 222, 238, 238, 246], "highest_longitudinal_frequency_at_gamma_cm-1": 265, "frequencies_at_zone_boundary_cm-1": {"A": [49, 49, 56, 56, 74, 95, 110, 110, 153, 222, 222, 224, 237, 237, 264], "L": [56, 60, 92, 92, 98, 103, 119, 128, 134, 197, 202, 210, 233, 255, 281], "M": [67, 74, 84, 88, 90, 110, 123, 124, 136, 195, 204, 210, 234, 255, 270]}, "dispersion_cm-1": {"(ζ, 0, 0)": {"ζ = 0": [0, 0, 0, 78, 78, 106, 114, 124, 127, 220, 221, 238, 238, 246, 255], "ζ = 1/8*": [26, 27, 46, 80, 85, 105, 110, 125, 128, 215, 220, 225, 236, 253, 257], "ζ = 1/4": [45, 52, 83, 83, 92, 104, 107, 122, 133, 204, 211, 214, 235, 257, 262], "ζ = 3/8*": [59, 72, 79, 88, 98, 110, 110, 125, 135, 196, 206, 210, 234, 257, 267], "ζ = 1/2": [67, 74, 84, 88, 90, 110, 123, 124, 136, 195, 204, 210, 234, 255, 270]}, "(ζ, ζ, 0)": {"ζ = 0": [0, 0, 0, 78, 78, 106, 114, 124, 127, 220, 221, 238, 238, 246, 255], "ζ = 1/6*": [51, 65, 86, 88, 91, 102, 110, 121, 133, 203, 204, 217, 236, 258, 258], "ζ = 1/4": [68, 82, 84, 92, 105, 111, 114, 123, 130, 196, 197, 210, 237, 255, 257], "ζ = 1/3*": [77, 79, 79, 105, 112, 117, 117, 122, 122, 195, 195, 206, 236, 255, 255], "ζ = 1/2": [67, 74, 84, 88, 90, 110, 123, 124, 136, 195, 204, 210, 234, 255, 270]}, "(0, 0, ζ)": {"ζ = 0": [0, 0, 0, 78, 78, 106, 106, 124, 154, 220, 221, 221, 238, 238, 265], "ζ = 1/8*": [14, 14, 22, 76, 76, 107, 107, 122, 154, 220, 222, 222, 238, 238, 265], "ζ = 1/4*": [28, 28, 44, 71, 71, 108, 108, 115, 153, 222, 222, 222, 237, 237, 265], "ζ = 3/8*": [41, 41, 63, 63, 63, 104, 109, 109, 153, 222, 222, 223, 237, 237, 264], "ζ = 1/2": [49, 49, 56, 56, 74, 95, 110, 110, 153, 222, 222, 224, 237, 237, 264]}}, "density_of_states": {"bin_width_cm-1": 20, "percent_of_modes": [0, 1, 5, 12, 13, 17, 12, 0, 0, 6, 13, 8, 7, 6, 0]}, "mean_frequency_cm-1": 149, "mean_frequency_by_element_cm-1": {"Sr": 102, "Mg": 215, "Sb": 107}, "debye_temperature_of_the_mean_frequency_K": 286, "widest_gap_cm-1": 39, "branch_groups": [{"branches": 9, "range_cm-1": [0, 154], "kinetic_energy_percent": {"Sb": 60, "Sr": 33}}, {"branches": 6, "range_cm-1": [193, 281], "kinetic_energy_percent": {"Mg": 90}}], "zero_point_energy_meV_per_atom": 27.7, "vibrational_free_energy_meV_per_atom": {"50 K": 27, "100 K": 22, "200 K": 0, "298 K": -33, "600 K": -178, "1000 K": -429}, "vibrational_entropy_J_per_K_mol_atoms": {"50 K": 4.7, "100 K": 13.8, "200 K": 27.7, "298 K": 36.9, "600 K": 53.9, "1000 K": 66.5}, "isochoric_heat_capacity_J_per_K_mol_atoms": {"50 K": 9.0, "100 K": 17.1, "200 K": 22.3, "298 K": 23.7, "600 K": 24.6, "1000 K": 24.8}, "isochoric_specific_heat_at_298_K_J_per_g_K": 0.312, "mean_on_site_force_constant_N_per_m": {"Sr": 59, "Mg": 70, "Sb": 97}, "rms_displacement_along_one_axis_at_298_K_Å": {"Sr": 0.105, "Mg": 0.109, "Sb": 0.095}, "rms_displacement_along_one_axis_at_0_K_Å": {"Sr": 0.045, "Mg": 0.061, "Sb": 0.039}, "rms_displacement_by_axis_at_298_K_Å": {"Sr": {"c": 0.104, "perpendicular to c": 0.106}, "Mg": {"c": 0.109, "perpendicular to c": 0.109}, "Sb": {"c": 0.096, "perpendicular to c": 0.094}}}, "structure": {"cell": {"a": 4.708, "c": 7.821}, "sites": [["Sr", "1a", 0, 0, 0], ["Mg", "2d", "1/3", "2/3", 0.3723], ["Sb", "2d", "1/3", "2/3", 0.7429]], "relaxed_in": "r²SCAN+rVV10", "starting_structure": "a measured one from the Crystallography Open Database"}, "ground_state": {"method": "r²SCAN+rVV10", "program": "dft", "energy_above_hull_meV_per_atom": 0, "magnetic_order": "none"}, "notes_on_the_results": {"notes": ["The zone's boundary is listed only where a wave doubles the cell. The softest mode there has 58% of its kinetic energy on Sb and 35% on Sr, and moves the atoms mostly perpendicular to c. Sr moves furthest."]}, "run_times": {"this_property": ["r²SCAN+rVV10 single point, 7 runs (5 atoms, 192 k-points): 10 to 32 s each on 4 vCPUs, summing to 2.5 min.", "r²SCAN+rVV10 single point, 34 runs: from 10 s (10 atoms, 96 k-points) to 34 s (20 atoms, 48 k-points) on 16 vCPUs (AMD EPYC), summing to 11 min.", "r²SCAN DFPT permittivity and Born charges with their ground state (5 atoms, 144 k-points, further k-points of its own for the field's response): 35 s on 4 vCPUs (AMD EPYC 9R45).", "phonopy, phonon spectrum and thermal properties from given force constants (5 atoms): 2 s on 4 vCPUs (AMD EPYC).", "phonopy, phonon density of states from given force constants (5 atoms): 2 s on 4 vCPUs (AMD EPYC).", "phonopy, phonon dispersion from given force constants (5 atoms): 2 s on 4 vCPUs (AMD EPYC).", "Together these used 3.1 vCPU-hours."]}}